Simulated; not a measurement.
{"formula": "Y2RuRhAl", "space_group": "Imm2", "property": "optical response and colour of a metal", "method": {"name": "r²SCAN", "program": "dft", "known_error": "In our tests on 21 metals, its reflectance near 633 nm missed the measured one by 4 percentage points in the median, but by 19 to 28 in copper, TiN and AuAl₂, and in an earlier test by 38 in VN."}, "notes": ["The spectrum is that of independent particles, without local fields or spin–orbit coupling. The free electrons' damping isn't calculated, but taken as 0.1 eV. The transitions between bands are smeared by 0.1 eV, and their lifetimes, which would smooth peaks and dips, are left out.", "A reflectance is a flat surface's at normal incidence, and the colour is that of its mirror reflection in daylight. They and ε are means over polarisations. The film is free-standing and has that mean ε, and the sunlight is AM1.5G. The sphere is far smaller than the wavelength, and a value for a range is a mean over photon energy. The dip is the lowest clear local minimum from 390 to 750 nm, and its place is only rough.", "The lowest plasmon is taken as the first energy at which ε₁ rises through zero with an ε₂ under 2, or under 5 if that zero is sharp. The strongest peak of energy loss can lie far higher. Over 8 eV ε₁ often grazes zero, so the plasmon can be many eV wide, and another zero could have counted. Its energy hasn't been tested against measurement."], "structure": {"cell": {"a": 3.997, "b": 8.487, "c": 5.902}, "sites": [["Y", "4d", 0, 0.2994, 0], ["Ru", "2a", 0, 0, 0.2628], ["Rh", "2a", 0, 0, 0.7447], ["Al", "2b", 0, 0.5, 0.5076]], "relaxed_in": "r²SCAN", "starting_structure": "a calculated one from the Open Quantum Materials Database"}, "values": {"unscreened_plasma_energy_of_free_electrons_eV": 3.87, "least_unscreened_plasma_energy_over_polarisations_eV": 3.09, "polarisation_of_plasmon_and_onset": "along a", "lowest_plasmon_eV": 12.81, "interband_onset_eV": null, "reflectance_percent": {"450 nm": 51, "550 nm": 47, "633 nm": 50, "650 nm": 51}, "permittivity_at_633_nm": {"ε1": 2.4, "ε2": 16}, "dip_in_reflectance": {"wavelength_nm": 550, "reflectance_percent": 47}, "interband_ε2": {"0.5 eV": 40, "0.75 eV": 49, "1 eV": 31, "1.25 eV": 21, "1.5 eV": 20, "2 eV": 15, "3 eV": 18, "5 eV": 6.4}, "colour_CIELAB": {"L*": 75, "a*": 3, "b*": -3, "C*": 4}, "sunlight_absorbed_by_an_opaque_piece_percent": 44, "daylight_through_a_10_nm_film_percent": 28, "width_of_hyperbolic_range_eV": 0.0, "absorption_of_a_small_sphere_in_water_um2_per_um3": {"400 to 700 nm": 14, "700 to 1350 nm": 5.6}, "mean_interband_ε2_from_800_to_2500_nm": 32}, "ground_state": {"method": "r²SCAN", "program": "dft", "energy_above_hull_meV_per_atom": 0, "magnetic_order": "none"}, "notes_on_the_results": {"notes": ["The free electrons' plasma energy is 3.87 eV (5.0 along a, 3.1 along b and 3.2 along c). The plasmon is given for light polarised along a, where the crystal conducts best. That polarisation's ε₁ first rises through zero at 2.48 eV, but with an ε₂ of 14 that is too damped to count as a plasmon. The lowest zero that is sharp, or has little loss, is the plasmon at 12.81 eV.", "Up to 8 eV, the mean ε₂ of the transitions between bands has a local peak of 49 at 0.7 eV. For light polarised along a, the ε₂ of the transitions between bands is already over 1 at 0.3 eV, the lowest energy that is looked at, so no onset is given. A clear window, in which it stays under 1 just above the plasmon, is looked for only where the plasmon lies under 5 eV.", "At 633 nm, by axis, ε is −5.6 + 13i along a, 6.0 + 16i along b and 6.7 + 19i along c. Depending on the polarisation, it reflects 57% along a, 45% along b and 48% along c, a contrast of 12 points.", "The absorption of a small sphere of it in water has no strong, clear peak between 0.5 and 5 eV, but rises to 78 μm² per μm³ by 5 eV. The sphere's plasmon needs ε₁ near −3.5 and a small ε₂.", "From 1.02 eV to 2.47 eV, ε₁ is negative for one polarisation and positive for another, and that is the widest of several such stretches. But to count as hyperbolic it has to be larger in size than ε₂ in both, and no such range is 0.05 eV wide. Within that stretch it comes nearest at 1.68 eV, where ε is −12 + 18i along a, 4.8 + 18i along b and 8.9 + 17i along c."]}, "run_times": {"this_property": ["r²SCAN single point with independent-particle optics (5 atoms, 576 k-points, 50 empty bands): 13 min on 4 vCPUs (AMD EPYC)."]}}